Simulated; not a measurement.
{"series": "Fluorite oxides with 2 Sc on cation sites and 1 anion vacancy, in a cell of 32 formula units, as a (111) film at -2% strain", "what_changes": "the host", "about": "These values are gathered from the members' own records, and the series may have further members that aren't given here. A pair of members is compared in the methods that have both. The methods disagree on it if two put it in opposite orders, each by more than any stated margin, and it's otherwise too close to tell if one is within that margin. Signs are counted likewise. A percentage is null where the mean size is within the margin. Agreement between methods doesn't show that they're right.", "quantities": [{"quantity": "the monoclinic (P2₁/c) phase's energy over that of the polar phase in the film's named orientation, in meV per formula unit"}, {"quantity": "the tetragonal (P4₂/nmc) phase's energy over that of the polar phase in the film's named orientation, in meV per formula unit"}, {"quantity": "the best-oriented polar phase's energy over that of the polar phase in the film's named orientation, in meV per formula unit"}, {"quantity": "the polar phase's gap, in eV", "methods_and_checks": ["DFT, from structures that the learned potential PET-MAD proposed. Each semilocal functional has its own relaxations, and any other method is a single point on those of r²SCAN+rVV10. A film is a bulk cell, strained from its own composition's stress-free polar phase. The gap counts a defect's level. The nearest checks against measurements follow. The HSE06 gap, against a film of Hf0.5Zr0.5O2: 6% too high on 1 value (mark 10%). This met our marks."], "members": [{"member": "Hf0.5Zr0.5O2", "r²SCAN+rVV10": 3.87, "r²SCAN": 3.94, "PBEsol": 3.46, "LDA": 3.42, "HSE06": 5.01}, {"member": "HfO2", "r²SCAN+rVV10": 3.85, "r²SCAN": 3.94, "PBEsol": 3.46, "LDA": 3.41, "HSE06": 5.01}, {"member": "ZrO2", "r²SCAN+rVV10": 3.76, "r²SCAN": 3.83, "PBEsol": 3.37, "LDA": 3.33, "HSE06": 4.89}], "agreement": {"margin": 0.03, "all methods": {"on_each_member's_sign": {"agree": 3, "disagree": 0}, "on_each_pair's_order": {"agree": 2, "disagree": 0}}, "r²SCAN against r²SCAN+rVV10": {"on_each_member's_sign": {"agree": 3, "disagree": 0}, "on_each_pair's_order": {"agree": 2, "disagree": 0}, "mean_difference": 0.0767, "mean_absolute_difference_as_percent_of_the_mean_size": 2.0, "mean_absolute_difference_in_changes_between_members_as_percent_of_their_mean_size": 18.2}, "PBEsol against r²SCAN+rVV10": {"on_each_member's_sign": {"agree": 3, "disagree": 0}, "on_each_pair's_order": {"agree": 2, "disagree": 0}, "mean_difference": -0.397, "mean_absolute_difference_as_percent_of_the_mean_size": 10.4, "mean_absolute_difference_in_changes_between_members_as_percent_of_their_mean_size": 18.2}, "LDA against r²SCAN+rVV10": {"on_each_member's_sign": {"agree": 3, "disagree": 0}, "on_each_pair's_order": {"agree": 2, "disagree": 0}, "mean_difference": -0.44, "mean_absolute_difference_as_percent_of_the_mean_size": 11.5, "mean_absolute_difference_in_changes_between_members_as_percent_of_their_mean_size": 18.2}, "HSE06 against r²SCAN+rVV10": {"on_each_member's_sign": {"agree": 3, "disagree": 0}, "on_each_pair's_order": {"agree": 2, "disagree": 0}, "mean_difference": 1.14, "mean_absolute_difference_as_percent_of_the_mean_size": 29.9, "mean_absolute_difference_in_changes_between_members_as_percent_of_their_mean_size": 27.3}}}, {"quantity": "the barrier to uniform reversal by the tetragonal structure, in meV per formula unit"}, {"quantity": "the barrier to uniform reversal across the cation planes, in meV per formula unit"}, {"quantity": "the barrier on the lowest free path found, in meV per formula unit"}, {"quantity": "the polarisation that reverses by the tetragonal structure, in μC/cm²", "methods_and_checks": ["DFT, from structures that the learned potential PET-MAD proposed. Each semilocal functional has its own relaxations, and any other method is a single point on those of r²SCAN+rVV10. A film is a bulk cell, strained from its own composition's stress-free polar phase. The nearest checks against measurements follow, for r²SCAN+rVV10. The polarisation by the tetragonal route, against spontaneous ones inferred from Y-doped HfO2 films: 12% off on 3 values (mark 20%). This met our marks. That polarisation, against √3 times the remanent one of (111) HfO2 films with Ce, Y or Zr: 2.1 times as large on 5 values (mark 20%); the changes are 46% off; 2 of 2 go the right way. This missed our marks. A remanent value counts only the part of a film that is polar and switches."], "members": [{"member": "Hf0.5Zr0.5O2", "r²SCAN+rVV10": 53.4, "r²SCAN": 51.7, "PBEsol": 53.8, "LDA": 55.5}, {"member": "HfO2", "r²SCAN+rVV10": 53.6, "r²SCAN": 51.9, "PBEsol": 53.9, "LDA": 56.0}, {"member": "ZrO2", "r²SCAN+rVV10": 52.7, "r²SCAN": 51.0, "PBEsol": 53.2, "LDA": 54.4}], "agreement": {"margin": 0.3, "all methods": {"on_each_member's_sign": {"agree": 3, "disagree": 0}, "on_each_pair's_order": {"agree": 2, "disagree": 0}}, "r²SCAN against r²SCAN+rVV10": {"on_each_member's_sign": {"agree": 3, "disagree": 0}, "on_each_pair's_order": {"agree": 2, "disagree": 0}, "mean_difference": -1.7, "mean_absolute_difference_as_percent_of_the_mean_size": 3.2, "mean_absolute_difference_in_changes_between_members_as_percent_of_their_mean_size": 0.0}, "PBEsol against r²SCAN+rVV10": {"on_each_member's_sign": {"agree": 3, "disagree": 0}, "on_each_pair's_order": {"agree": 2, "disagree": 0}, "mean_difference": 0.4, "mean_absolute_difference_as_percent_of_the_mean_size": 0.8, "mean_absolute_difference_in_changes_between_members_as_percent_of_their_mean_size": 22.2}, "LDA against r²SCAN+rVV10": {"on_each_member's_sign": {"agree": 3, "disagree": 0}, "on_each_pair's_order": {"agree": 2, "disagree": 0}, "mean_difference": 2.07, "mean_absolute_difference_as_percent_of_the_mean_size": 3.9, "mean_absolute_difference_in_changes_between_members_as_percent_of_their_mean_size": 77.8}}}, {"quantity": "the polarisation that reverses across the cation planes, in μC/cm²", "methods_and_checks": ["DFT, from structures that the learned potential PET-MAD proposed. Each semilocal functional has its own relaxations, and any other method is a single point on those of r²SCAN+rVV10. A film is a bulk cell, strained from its own composition's stress-free polar phase. The nearest checks against measurements follow, for r²SCAN+rVV10. The polarisation by the tetragonal route, against spontaneous ones inferred from Y-doped HfO2 films: 12% off on 3 values (mark 20%). This met our marks. That polarisation, against √3 times the remanent one of (111) HfO2 films with Ce, Y or Zr: 2.1 times as large on 5 values (mark 20%); the changes are 46% off; 2 of 2 go the right way. This missed our marks. A remanent value counts only the part of a film that is polar and switches."], "members": [{"member": "Hf0.5Zr0.5O2", "r²SCAN+rVV10": 65.7, "r²SCAN": 66.8, "PBEsol": 65.6, "LDA": 65.7}, {"member": "HfO2", "r²SCAN+rVV10": 66.5, "r²SCAN": 67.5, "PBEsol": 66.2, "LDA": 66.1}, {"member": "ZrO2", "r²SCAN+rVV10": 65.4, "r²SCAN": 66.6, "PBEsol": 65.4, "LDA": 66.4}], "agreement": {"margin": 0.3, "all methods": {"on_each_member's_sign": {"agree": 3, "disagree": 0}, "on_each_pair's_order": {"disagree": 0, "too_close_to_tell": 2}}, "r²SCAN against r²SCAN+rVV10": {"on_each_member's_sign": {"agree": 3, "disagree": 0}, "on_each_pair's_order": {"agree": 2, "disagree": 0}, "mean_absolute_difference_as_percent_of_the_mean_size": 1.7, "mean_absolute_difference_in_changes_between_members_as_percent_of_their_mean_size": 18.2}, "PBEsol against r²SCAN+rVV10": {"on_each_member's_sign": {"agree": 3, "disagree": 0}, "on_each_pair's_order": {"agree": 2, "disagree": 0}, "mean_difference": -0.133, "mean_absolute_difference_as_percent_of_the_mean_size": 0.2, "mean_absolute_difference_in_changes_between_members_as_percent_of_their_mean_size": 27.3}, "LDA against r²SCAN+rVV10": {"on_each_member's_sign": {"agree": 3, "disagree": 0}, "on_each_pair's_order": {"disagree": 0, "too_close_to_tell": 2}, "mean_difference": 0.2, "mean_absolute_difference_as_percent_of_the_mean_size": 0.7, "mean_absolute_difference_in_changes_between_members_as_percent_of_their_mean_size": 127.3}}}]}